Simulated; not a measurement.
{"formula": "Y2Co2Ni15", "space_group": "R-3m", "property": "magnetic ground state among collinear orders", "method": {"name": "r²SCAN", "program": "dft", "known_error": "On metals of V to Ni other than oxides and halides in our tests, it told rightly whether a magnet has a net moment or is an antiferromagnet in 82 of 96, made strong magnets' net moments 14% too large on average, and gave moments to 13 of 22 that have no magnetic order. Its competing phases and elements may have used any of our builds. Put on one zero, their energies agreed within 0.13 meV per atom in nine of ten, but about one magnetic run in fifty ended in another state."}, "notes": ["The moments are spins alone, and a site's is that within a sphere whose radius is about 0.4 of its atom's shortest bond.", "A label such as Ni1 counts that element's sites, in the structure's order.", "Moments that are too large can reverse the polarisation's sign, as they do in iron.", "r²SCAN puts the magnetic metals Cr, Fe and Co too low in energy beside many of their compounds, so one that has been made can seem unstable, most of all where that element is among its competing phases.", "In our tests r²SCAN made most magnetic metals' net moments too large, a few by over half. A weak moment can be several times too large, and even a large one may not be real."], "caution": "Some of these results are doubtful; see the notes after them.", "values": {"magnetic_order": "ferromagnetic", "kind_of_order_is_decided_in_this_method": true, "net_moment_μB_per_formula_unit": 11.23, "magnetisation_T": 0.56, "site_moments_μB": {"Y": -0.12, "Co": 1.98, "Ni1": 0.63, "Ni2": 0.62, "Ni3": 0.57}, "spin_polarisation_at_fermi_level_percent": -71, "list_of_orders": [{"order": "parallel spins", "energy_meV_per_magnetic_atom": 0}, {"order": "spins opposed in none of the Co–Co pairs at 2.29 Å, none of the Co–Ni1 pairs at 2.52 Å and 1/3 of the Co–Co pairs at 5.04 Å (0.7 μB on only 2/3 of the Ni)", "energy_meV_per_magnetic_atom": 21}, {"order": "spins opposed in none of the Co–Co pairs at 2.29 Å, none of the Co–Ni1 pairs at 2.52 Å and 2/3 of the Co–Co pairs at 5.04 Å (0.7 μB on only 1/3 of the Ni)", "energy_meV_per_magnetic_atom": 34}, {"order": "spins opposed in all of the Co–Co pairs at 2.29 Å, none of the Co–Ni1 pairs at 2.52 Å and 2/3 of the Co–Co pairs at 5.04 Å (0.7 μB on only 1/3 of the Ni)", "energy_meV_per_magnetic_atom": 49}]}, "structure": {"cell": {"a": 8.219, "c": 11.98}, "sites": [["Y", "6c", 0, 0, 0.3412], ["Co", "6c", 0, 0, 0.0956], ["Ni", "9d", 0.5, 0, 0.5], ["Ni", "18f", 0.2937, 0, 0], ["Ni", "18h", 0.1657, 0.8343, 0.1775]], "relaxed_in": "r²SCAN", "starting_structure": "a calculated one from the Alexandria database"}, "ground_state": {"method": "r²SCAN", "program": "dft", "energy_above_hull_meV_per_atom": 29}, "notes_on_the_results": {"notes": ["By their coarse meshes of k-points, the list's energies can be several meV off.", "The polarisation is averaged over about 0.1 eV, and is negative since it favours the minority spin.", "This is the lowest state found from ten collinear starts. The list's distances and energies, per Co or Ni atom, are from rougher runs with fewer k-points, on the structure relaxed from parallel spins. With the two compared states relaxed and with the full k-points, the best other state lies 22 meV per Co or Ni atom higher. The list leaves out further states, from +47 up."]}}